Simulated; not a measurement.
{"formula": "ZnS", "space_group": "P3m1", "property": "Bader charges", "method": {"name": "r²SCAN, with Bader's analysis of the density", "program": "our DFT code", "known_error": "In our tests on over 100 crystals, our DFT code's and VASP's mean charges of an element differed by 0.01 e in the median, and by about 0.3 e at most, in perchlorates, where our DFT code's match a calculation with all the electrons."}, "notes": ["A Bader charge is not an oxidation state: in a salt it's usually smaller, and in an alloy it also counts how the atoms share the space.", "Our own script averages the atoms' charges, and gives any maximum of the density on a bond between two like atoms of a non-metal or metalloid to those atoms.", "The remaining notes are on the crystal's structure and ground state.", "The gap in r²SCAN is typically 20 to 30% too narrow, by our tests."], "values": {"mean_charges_e": {"Zn": 0.97, "S": -0.97}, "mean_basin_volumes_Å3": {"Zn": 13.1, "S": 26.0}}, "structure": {"cell": {"a": 3.81, "c": 56.043}, "sites": [["Zn", "1a", 0, 0, 0], ["Zn", "1a", 0, 0, 0.1112], ["Zn", "1a", 0, 0, 0.2778], ["Zn", "1a", 0, 0, 0.389], ["Zn", "1a", 0, 0, 0.5555], ["Zn", "1a", 0, 0, 0.7778], ["Zn", "1b", "1/3", "2/3", 0.0556], ["Zn", "1b", "1/3", "2/3", 0.2222], ["Zn", "1b", "1/3", "2/3", 0.4445], ["Zn", "1b", "1/3", "2/3", 0.611], ["Zn", "1b", "1/3", "2/3", 0.7223], ["Zn", "1b", "1/3", "2/3", 0.8889], ["Zn", "1c", "2/3", "1/3", 0.1667], ["Zn", "1c", "2/3", "1/3", 0.3334], ["Zn", "1c", "2/3", "1/3", 0.5], ["Zn", "1c", "2/3", "1/3", 0.6667], ["Zn", "1c", "2/3", "1/3", 0.8333], ["Zn", "1c", "2/3", "1/3", 0.9445], ["S", "1a", 0, 0, 0.0696], ["S", "1a", 0, 0, 0.2361], ["S", "1a", 0, 0, 0.3473], ["S", "1a", 0, 0, 0.5139], ["S", "1a", 0, 0, 0.7361], ["S", "1a", 0, 0, 0.9584], ["S", "1b", "1/3", "2/3", 0.0139], ["S", "1b", "1/3", "2/3", 0.1806], ["S", "1b", "1/3", "2/3", 0.4029], ["S", "1b", "1/3", "2/3", 0.5694], ["S", "1b", "1/3", "2/3", 0.6806], ["S", "1b", "1/3", "2/3", 0.8472], ["S", "1c", "2/3", "1/3", 0.1251], ["S", "1c", "2/3", "1/3", 0.2917], ["S", "1c", "2/3", "1/3", 0.4584], ["S", "1c", "2/3", "1/3", 0.6249], ["S", "1c", "2/3", "1/3", 0.7917], ["S", "1c", "2/3", "1/3", 0.9029]], "relaxed_in": "r²SCAN", "starting_structure": "a calculated one from the Materials Project"}, "ground_state": {"method": "r²SCAN", "program": "our DFT code", "energy_above_hull_meV_per_atom": 0, "magnetic_order": "none"}, "run_times": {"this_property": ["Our DFT code, r²SCAN single point with Bader charges (36 atoms, 100 k-points): 36 s on 16 vCPUs (AMD EPYC)."]}}